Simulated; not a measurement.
{"material": "amorphous Si₉₀Ca₁₀ oxide", "family": "silicate glasses and oxynitrides", "design": {"base": "Si", "second": "Ca", "second_percent": 10, "third": null, "third_percent": 0, "fourth": null, "fourth_percent": 0, "nitrogen": 0}, "nominal_atomic_percent": {"Ca": 3.45, "O": 65.52, "Si": 31.03}, "method": "One cell of this glass, which learned potentials quenched from the melt and DFT then relaxed. One cell's values scatter about the glass's. Springs kept the hot anions from pairing. So fast a quench leaves more disorder than a real glass has, and the composition may really crystallise or unmix. VASP then calculated the cells in r²SCAN+rVV10 at one k-point, without spin. A cell counts as relaxed if no force is over 0.15 eV/Å. A learned potential proposes how the ions follow a strain or a field, and directions in which it slides are pinned. That can leave one cell's modulus a fifth too high. The moduli are Voigt's averages, an upper bound. Neighbours are counted within 1.32 times the cation's usual distance to its three nearest anions, and their means are over the cations. The mean bond length averages each kind of bond's median. The formation energy is from the elements' crystals and molecules, whose runs had their own cutoff and k-meshes, with no correction. The electrons' responses are plain r²SCAN's. The spectrum is of independent electrons on a finer mesh, with the empty bands raised by HSE06's shift. Tauc's line is fitted where α is 30,000 to 200,000 per cm, and no gap is given where it ends well below the cells' lowest transitions. The index is at 633 nm, from ε∞ in a finite field, with that spectrum's dispersion.", "check_against_measurements": {"summary": "Against measurements on dense films and bulk glasses of oxides and oxynitrides, this method's mean error, and its root-mean-square error in a change, were: density 1% low and 5% (45 cases); Young's modulus 18% low and 21% (29 cases); index 1% high and 3% (34 cases); dielectric constant κ 3% low and 37% (76 cases); Tauc gap 13% low and 23% (31 cases, and 1 with no value). Over amorphous materials of all sorts, they were 1% high and 2% for 50 bond lengths, and 1% high and 13% for 53 coordination numbers. No formation energy or thermal conductivity was compared.", "properties": {"density": {"bar": "met", "least_change_taken_as_resolved": "12%"}, "Young's modulus": {"bar": "missed, with an error in a change of 21% (23% among films), against a bar of 11% and 64% for predicting no change", "least_change_taken_as_resolved": "26%"}, "refractive index": {"bar": "missed, with an error in a change of 4.1% among films, against a bar of 3.5% and 19% for predicting no change", "least_change_taken_as_resolved": "7%"}, "dielectric constant κ": {"bar": "missed, with an error in a change of 37% (45% among films), against a bar of 15% and 90% for predicting no change", "least_change_taken_as_resolved": "45%"}, "Tauc gap": {"bar": "missed, with an error in a change of 23%, against a bar of 9% and 39% for predicting no change", "least_change_taken_as_resolved": "26%"}, "mean bond length": {"bar": "missed, with an error in a change of 2.7% among films, against a bar of 2% and 22% for predicting no change", "least_change_taken_as_resolved": "4%"}, "mean coordination number": {"bar": "missed, with an error in a change of 13% (15% among films), against a bar of 10% and 69% for predicting no change", "least_change_taken_as_resolved": "17%"}}}, "atoms_in_the_cell": {"Ca": 3, "O": 65, "Si": 31}, "density_g_per_cm3": 2.155, "youngs_modulus_gpa": 67.685, "mean_coordination": 4.176, "mean_bond_length_angstrom": 1.714, "formation_energy_ev_per_atom": -3.009, "static_dielectric_constant": 4.038, "refractive_index": 1.457, "tauc_gap_ev": 7.339, "bulk_modulus_gpa": 39.622, "shear_modulus_gpa": 27.847, "electronic_dielectric_constant": 2.1, "hse06_gap_between_levels_at_gamma_ev": 5.502, "failures": [], "structure_from_the_learned_potential": {"cubic_cell_side_angstrom": 11.63, "positions_angstrom": {"Ca": [[1.896, 4.122, 3.678], [0.603, 3.317, 11.029], [10.979, 5.896, 9.818]], "O": [[4.573, 7.773, 4.857], [7.856, 11.326, 4.513], [8.266, 8.61, 4.689], [6.262, 9.689, 3.327], [2.191, 0.781, 1.709], [5.526, 5.67, 3.654], [1.635, 7.549, 1.099], [1.052, 10.128, 0.834], [0.526, 5.777, 2.718], [6.959, 3.73, 10.095], [8.351, 6.022, 9.273], [10.751, 9.103, 4.397], [2.206, 2.066, 10.139], [5.342, 7.702, 7.39], [3.869, 4.131, 9.951], [6.854, 1.414, 11.446], [6.146, 1.865, 4.369], [8.298, 3.926, 7.855], [8.466, 8.75, 9.151], [6.146, 3.522, 2.31], [2.311, 7.395, 6.591], [10.291, 4.148, 5.018], [7.96, 4.671, 3.839], [3.806, 6.59, 9.254], [0.867, 5.367, 5.646], [8.77, 11.124, 7.893], [3.964, 2.417, 0.402], [7.228, 5.836, 1.589], [6.03, 5.392, 8.279], [5.648, 0.896, 2.075], [11.104, 5.091, 0.315], [1.722, 3.312, 1.659], [10.169, 3.956, 2.517], [1.726, 9.318, 8.342], [3.805, 2.496, 3.019], [8.548, 7.302, 11.374], [3.078, 6.314, 2.979], [4.864, 11.13, 0.005], [3.703, 9.584, 6.586], [10.7, 4.725, 7.433], [10.148, 6.736, 5.521], [6.262, 7.486, 9.857], [0.617, 8.38, 10.526], [5.422, 8.784, 1.03], [9.738, 6.543, 2.044], [7.204, 10.729, 1.05], [9.866, 1.944, 7.677], [11.459, 7.399, 8.254], [7.527, 1.436, 8.97], [8.768, 2.176, 4.067], [1.22, 9.679, 5.803], [1.106, 10.691, 3.392], [7.925, 8.364, 1.944], [1.402, 8.106, 3.697], [3.393, 5.393, 5.27], [3.142, 9.093, 11.223], [6.203, 9.672, 5.888], [2.565, 4.935, 7.701], [1.488, 5.27, 10.071], [9.623, 8.969, 6.807], [3.362, 10.103, 1.985], [10.843, 9.914, 8.939], [10.398, 3.63, 9.673], [7.656, 1.408, 6.402], [5.001, 1.886, 9.69]], "Si": [[6.559, 2.143, 10.026], [1.632, 6.991, 2.579], [9.418, 9.696, 8.22], [3.672, 2.564, 10.384], [4.201, 9.772, 0.608], [5.438, 2.211, 2.952], [9.862, 3.498, 8.198], [7.379, 4.738, 8.89], [4.97, 8.676, 6.176], [6.715, 9.387, 1.815], [7.882, 7.458, 9.906], [7.61, 1.28, 4.816], [0.693, 9.425, 4.312], [1.919, 10.867, 1.997], [8.367, 6.968, 1.314], [7.202, 9.842, 4.626], [1.607, 8.799, 0.065], [2.225, 8.996, 6.861], [5.308, 6.788, 8.721], [2.866, 5.225, 9.318], [10.861, 5.342, 5.955], [9.268, 3.707, 3.852], [4.195, 6.363, 4.2], [2.896, 2.24, 1.596], [6.717, 4.936, 2.833], [6.142, 0.276, 0.673], [10.792, 5.314, 1.816], [9.713, 8.312, 5.365], [2.261, 5.812, 6.419], [8.484, 1.069, 7.743], [0.33, 8.717, 8.947]]}}, "structure_relaxed_by_dft": {"cubic_cell_side_angstrom": 11.61, "positions_angstrom": {"Ca": [[1.899, 4.094, 3.691], [0.582, 3.3, 11.014], [10.957, 5.9, 9.807]], "O": [[4.564, 7.772, 4.844], [7.853, 11.303, 4.507], [8.235, 8.58, 4.677], [6.24, 9.679, 3.317], [2.198, 0.78, 1.704], [5.528, 5.663, 3.645], [1.612, 7.53, 1.104], [1.057, 10.116, 0.817], [0.531, 5.745, 2.725], [6.957, 3.731, 10.083], [8.331, 6.019, 9.254], [10.719, 9.089, 4.369], [2.194, 2.057, 10.119], [5.324, 7.689, 7.378], [3.859, 4.127, 9.941], [6.841, 1.417, 11.429], [6.137, 1.857, 4.364], [8.279, 3.933, 7.826], [8.45, 8.74, 9.132], [6.143, 3.51, 2.298], [2.315, 7.391, 6.591], [10.278, 4.138, 5.014], [7.952, 4.665, 3.834], [3.789, 6.591, 9.259], [0.871, 5.364, 5.64], [8.755, 11.109, 7.876], [3.96, 2.416, 0.395], [7.226, 5.823, 1.575], [6.005, 5.388, 8.274], [5.626, 0.887, 2.069], [11.087, 5.089, 0.309], [1.714, 3.315, 1.657], [10.156, 3.938, 2.507], [1.728, 9.314, 8.344], [3.799, 2.502, 3.013], [8.547, 7.3, 11.356], [3.079, 6.295, 2.969], [4.855, 11.102, 11.605], [3.693, 9.585, 6.573], [10.689, 4.719, 7.424], [10.125, 6.724, 5.503], [6.247, 7.482, 9.852], [0.601, 8.348, 10.511], [5.422, 8.752, 1.019], [9.739, 6.533, 2.048], [7.198, 10.708, 1.043], [9.86, 1.95, 7.665], [11.446, 7.385, 8.223], [7.527, 1.441, 8.962], [8.761, 2.164, 4.05], [1.195, 9.654, 5.803], [1.108, 10.661, 3.382], [7.923, 8.351, 1.951], [1.402, 8.077, 3.705], [3.395, 5.388, 5.266], [3.137, 9.052, 11.201], [6.194, 9.666, 5.885], [2.564, 4.931, 7.696], [1.471, 5.254, 10.061], [9.607, 8.956, 6.786], [3.363, 10.072, 1.979], [10.824, 9.894, 8.925], [10.351, 3.639, 9.672], [7.653, 1.419, 6.39], [4.995, 1.889, 9.662]], "Si": [[6.551, 2.147, 10.01], [1.63, 6.965, 2.582], [9.403, 9.681, 8.197], [3.662, 2.557, 10.36], [4.198, 9.738, 0.6], [5.43, 2.206, 2.948], [9.843, 3.504, 8.187], [7.361, 4.737, 8.871], [4.958, 8.673, 6.167], [6.708, 9.366, 1.812], [7.869, 7.455, 9.895], [7.602, 1.276, 4.805], [0.685, 9.4, 4.305], [1.922, 10.846, 1.99], [8.367, 6.957, 1.318], [7.184, 9.824, 4.617], [1.598, 8.773, 0.062], [2.219, 8.995, 6.858], [5.289, 6.789, 8.715], [2.855, 5.222, 9.311], [10.845, 5.339, 5.944], [9.257, 3.698, 3.843], [4.196, 6.355, 4.191], [2.892, 2.242, 1.589], [6.711, 4.927, 2.822], [6.13, 0.271, 0.669], [10.784, 5.297, 1.815], [9.687, 8.296, 5.343], [2.262, 5.811, 6.413], [8.476, 1.073, 7.73], [0.332, 8.7, 8.931]]}}, "run_times": ["melt and quench on the learned potential PET-MAD-S 1.6 (with VASP's single points, to correct its pressure), 6 runs (99 to 101 atoms): 4,121 to 7,444 s each on 4 vCPUs (AMD EPYC).", "r²SCAN+rVV10 relaxation in VASP, 6 runs (99 to 101 atoms): 360 to 2,200 s each on 16 vCPUs (AMD EPYC, Intel Xeon).", "r²SCAN response to a field in VASP, 4 runs (99 to 101 atoms): 1,130 to 4,479 s each on 16 vCPUs (AMD EPYC).", "r²SCAN response to a field in VASP (again, by damped steps, as the Born charges had missed their sum rule) (99 atoms): 1,224 s on 16 vCPUs (Intel Xeon).", "r²SCAN+rVV10 force constants in VASP, 4 runs (99 to 101 atoms): 566 to 711 s each on 16 vCPUs (AMD EPYC, Intel Xeon).", "r²SCAN+rVV10 elastic constants in VASP, 6 runs (99 to 101 atoms): 735 to 1,186 s each on 16 vCPUs (AMD EPYC, Intel Xeon).", "HSE06 levels in VASP, 4 runs (99 to 101 atoms): 142 to 227 s each on 16 vCPUs (AMD EPYC, Intel Xeon).", "r²SCAN optical spectrum in VASP, 4 runs (99 to 101 atoms): 424 to 1,282 s each on 16 vCPUs (AMD EPYC, Intel Xeon)."]}